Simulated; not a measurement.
{"formula": "Cs2ZnBr4", "space_group": "Pnma", "property": "surface energy and band edges", "of": {"face": "(1 0 0)", "termination": "Br, with Cs at 0.22 Å beneath it as cut"}, "method": {"name": "r²SCAN+rVV10 on a slab, with HSE06 for the band edges that are marked so", "program": "dft", "known_error": "In our tests on ten faces, ionisation energies were on average 0.4 eV off in HSE06 and 0.8 in r²SCAN, and up to 1.1 and 1.7 too low (MgO), and seven faces' affinities 0.3 and 0.4 eV off on average, and up to 0.9 and 1.2; the surface energy is untested."}, "notes": ["The band edges are the crystal's own, and leave out the face's states in the gap.", "The cut parts a slightly buckled plane of atoms, and a face that ends in the whole plane can have very different values.", "The cut breaks 15.8 Cs–Br (3.56 to 4.22 Å) bonds per nm², for the two new faces together.", "The slab is bare and stoichiometric. A learned potential (PET-OMat) chose its cut and starting positions, from which r²SCAN+rVV10 relaxed it, with its middle held. A reconstruction may have been missed.", "The remaining notes are on the crystal's structure and ground state.", "The gap of a halide in r²SCAN+rVV10 is typically 25 to 35% too narrow, by our tests."], "structure": {"cell": {"a": 10.167, "b": 7.628, "c": 13.268}, "sites": [["Cs", "4c", 0.0264, 0.25, 0.1657], ["Cs", "4c", 0.3623, 0.25, 0.8971], ["Zn", "4c", 0.2609, 0.25, 0.5789], ["Br", "4c", 0.1889, 0.25, 0.4065], ["Br", "4c", 0.4953, 0.25, 0.6062], ["Br", "8d", 0.1681, -0.0067, 0.6543]], "relaxed_in": "r²SCAN+rVV10", "starting_structure": "a measured one from the Crystallography Open Database", "slab": {"atoms": 84, "thickness_A": 30.5, "surface_cell": {"a": 7.63, "b": 13.27, "gamma": 90.0}}}, "values": {"surface_energy_J_per_m2": 0.23, "ionisation_energy_eV": 6.09, "electron_affinity_eV": 1.6, "ionisation_energy_hse06_eV": 6.57, "electron_affinity_hse06_eV": 1.41, "gap_at_face_eV": 4.23, "filled_surface_states_above_valence_top_eV": 0.26, "tensile_surface_stress_averaged_over_directions_N_per_m": 0.2, "outer_atoms_move_out_from_slab_middle_A": {"Br": -0.1}}, "ground_state": {"method": "r²SCAN+rVV10", "program": "dft", "energy_above_hull_meV_per_atom": 0, "magnetic_order": "none"}, "notes_on_the_results": {"notes": ["Another cut of this face gives 0.29 J/m²."]}, "run_times": {"this_property": ["The learned potential PET-OMat, first guess at the structure, which DFT may not use (28 atoms): 13 s on 4 vCPUs (AMD EPYC).", "The learned potential PET-OMat, screening and relaxations of candidate slabs, 4 runs: from 1.7 min (at most 128 atoms, 1 face) to 9.8 min (at most 128 atoms, 12 faces) on 16 vCPUs (AMD EPYC), summing to 18 min.", "r²SCAN+rVV10 relaxation in a fixed cell, 8 runs (cell with vacuum): from 28 s (28 atoms, 6 k-points, 4 steps) to 3.0 min (84 atoms, 6 k-points, 5 steps) on 16 vCPUs, summing to 12 min.", "r²SCAN+rVV10 single point, 4 runs (28 atoms): from 37 s (12 k-points) to 60 s (6 k-points, cell with vacuum) on 4 vCPUs (Intel Xeon), summing to 2.9 min.", "r²SCAN+rVV10 single point, 11 runs: from 16 s (28 atoms, 18 k-points) to 1.7 min (84 atoms, 4 k-points, cell with vacuum) on 16 vCPUs, summing to 8.2 min.", "r²SCAN+rVV10 single point with band energies, 4 runs (cell with vacuum): from 2.4 min (56 atoms, 6 k-points, bands at 14 k-points) to 4.8 min (84 atoms, 6 k-points, bands at 14 k-points) on 16 vCPUs (Intel Xeon), summing to 15 min.", "r²SCAN+rVV10 single point with band energies (28 atoms, 8 k-points, bands at 1 k-point): 22 s on 4 vCPUs (Intel Xeon).", "HSE06 single point with band energies (28 atoms, 4 k-points, bands at 1 k-point): 20 s on 32 vCPUs (Intel Xeon).", "HSE06 single point, 4 runs (cell with vacuum): from 57 s (28 atoms, 4 k-points) to 2.6 min (56 atoms, 2 k-points) on 16 vCPUs, summing to 6.8 min.", "Together these used 17 vCPU-hours.", "These runs were for 4 cuts of its faces together."]}}